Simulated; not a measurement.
{"formula": "Bi4V2O11", "space_group": "C2", "property": "effective masses", "method": {"name": "r²SCAN without spin–orbit coupling or phonons, as the bare bands' conductivity masses, averaged over each edge's carriers at 300 K", "program": "The DFT code and BoltzTraP2 26.3.1"}, "notes": ["A carrier's mass is the harmonic mean over directions.", "The distance to the next band is the least at one k-point, among the states within 0.1 eV of the edge.", "Spin–orbit coupling on its heavy atoms can change the masses markedly.", "Values are capped at 50 mₑ. A heavier mass is only rough, and the interpolation's noise can make it far too light.", "Coordinates of k are in the reciprocal axes of the conventional cell.", "The remaining notes are on the crystal's structure and ground state.", "The gap in r²SCAN is typically 20 to 30% too narrow, by our tests."], "caution": "Some of these results are doubtful; see the notes after them.", "structure": {"cell": {"a": 15.273, "b": 5.555, "c": 11.066, "beta": 90.24}, "sites": [["Bi", "4c", 0.1644, 0, 0.2597], ["Bi", "4c", 0.163, 0.5507, 0.5011], ["Bi", "4c", 0.1675, 0.5872, 0.9893], ["Bi", "4c", 0.1767, 0.0032, 0.7467], ["V", "2a", 0, 0.0439, 0], ["V", "2b", 0, 0.0742, 0.5], ["V", "4c", 0.0067, 0.514, 0.2226], ["O", "4c", 0.0087, 0.2366, 0.3708], ["O", "4c", 0.0221, 0.2429, 0.1213], ["O", "4c", 0.0268, 0.7195, 0.1131], ["O", "4c", 0.0863, 0.6207, 0.3171], ["O", "4c", 0.0969, 0.9175, 0.5192], ["O", "4c", 0.0985, 0.5746, 0.7418], ["O", "4c", 0.1083, 0.9646, 0.9603], ["O", "4c", 0.2412, 0.2724, 0.1312], ["O", "4c", 0.2438, 0.263, 0.3742], ["O", "4c", 0.2402, 0.7685, 0.1317], ["O", "4c", 0.2466, 0.7624, 0.3769]], "relaxed_in": "r²SCAN", "starting_structure": "a calculated one from the Alexandria database"}, "values": {"electron_mass_mₑ": 4.1, "electron_masses_by_direction_mₑ": {"along b": 1.4, "along a": 42, "along c": "over 50"}, "electron_density_of_states_mass_mₑ": 5.3, "effective_density_of_conduction_states_at_300_K_per_cm3": 3.1e+20, "conduction_bottom_at": "zone-boundary point k = (1, 0, −0.5)", "distance_to_the_next_conduction_band_eV": 0.51, "hole_mass_mₑ": 4.8, "hole_masses_by_direction_mₑ": {"at 2° from a": 3.5, "at 2° from the normal to the ab plane": 4.7, "along b": 8.1}, "hole_density_of_states_mass_mₑ": 7.2, "effective_density_of_valence_states_at_300_K_per_cm3": 4.9e+20, "valence_top_at": "Γ", "distance_to_the_next_valence_band_eV": 0.01}, "ground_state": {"method": "r²SCAN", "program": "dft", "energy_above_hull_meV_per_atom": 33, "magnetic_order": "none"}, "notes_on_the_results": {"notes": ["Electrons, whose edge lies at the zone-boundary point k = (1, 0, −0.5): 1.45 mₑ along b, 41.9 along a and 53 along c, with a harmonic mean of 4.10. Their density-of-states mass, with all bands and valleys, is 5.31 mₑ. At the edge's own wavevector, the next band lies 0.57 eV higher. Among the states within 0.1 eV of the edge, that vertical distance falls to about 0.51 eV.", "With spin–orbit coupling the valence top is at a point near k = (0.08, 0.42, 0), so the holes' masses may differ from these.", "The remaining notes are on the crystal's structure and ground state.", "Such an estimate is often off by about 10 meV per atom. The estimate rests on a structure that a learned potential relaxed, and DFT didn't.", "Another structure of this formula, one from the Materials Project in space group P2_1/c, lies 27 meV per atom below the crystal."], "on_the_method": {"known_error": "We have no test on bands as narrow as its electrons' and holes', whose masses depend strongly on the functional, and whose real carriers often hop as small polarons."}}, "run_times": {"this_property": ["r²SCAN single point with band energies, 5 runs (34 atoms, 24 k-points): from 53 s (bands at 35 k-points) to 2.7 min (bands at 320 k-points) on 16 vCPUs, summing to 8.2 min.", "BoltzTraP2, band interpolation and Boltzmann transport (34 atoms, 6 bands, 495 irreducible k-points): 3 s on 4 vCPUs (Intel Xeon).", "Together these used 2.2 vCPU-hours."]}}